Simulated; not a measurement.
{"fragment": "SiH3CH3", "formula": "SiCH6", "covered_by": "Si*, 12 in the cell, or 7.6 a nm²", "face": "IrSi(011)", "about": "Part of a network of reactions for the thermal atomic layer deposition of IrSi on itself. The slab was cut from the crystal at rev-vdW-DF2's lattice (a = 5.556, b = 3.295, c = 6.265 Å), and is 7.4 Å thick, with its lowest 50% of atoms held and Si outermost. In rev-vdW-DF2 it had the lowest surface energy, by only 1 to 3%, of 38 endings of 9 low-index faces that aren't polar, each in its smallest cell, at chemical potentials midway between those of the film's equilibria with its two neighbouring solids. In rev-vdW-DF2's tests of this slab with Cl, CO and an adatom, a finer k-mesh than the energies' moved an energy of adsorption by up to 0.03 eV (1.6%), and more held layers by 0.07 eV (4.1%), where the percentages are of those energies' mean size.", "method": "Plane-wave PAW DFT in our DFT code. rev-vdW-DF2 made the structures and vibrations, from starts that learned potentials proposed, and r²SCAN+rVV10, optB88-vdW and RPBE are single points on those structures. optB88-vdW is close kin to rev-vdW-DF2, so their agreement shows little. RPBE has no dispersion, so it binds large fragments too weakly, to the slab and to each other. A star marks what is adsorbed. Energies are electronic, with no zero-point energy unless they say so. PET-MAD ran with D3 dispersion. The slab is Ir48Si48, with its lowest 48 atoms held, in a cell of 1.57 nm² by 25 Å, with a dipole correction. Its k-mesh is 2×2 shifted for structures and 2×2 shifted for energies, which are extrapolated from a Gaussian smearing of 0.2 eV. Each energy had a search for lower electronic states. rev-vdW-DF2's also tested for a magnet, and the other methods have spin only where it found one. In a bond or a structure the slab's atoms are marked (s) and the layer's (l), and z is from the slab's highest atom under the layer alone. Atoms count as bonded within 1.22 times the sum of their covalent radii plus 0.1 Å, and hollows of different stacking aren't told apart. Wavenumbers are with the slab held still, so by the reduced mass the stretch of a bond to one of its atoms is too low, by up to about half where that atom is much the lighter. The layer is held still too, so the stretch of a heavy atom's bond to one of its light atoms can be several times too low. The layer serves as the surface. Its atoms stay near their places in the lowest arrangement found in which all touch the slab, and none of the slab's moves by over about 1.8 Å. Each energy is taken against that layer alone. Whatever the equation names is added to the whole layer. Whether such a layer would form, or last at a process's temperature, isn't tested here.", "the_layer_alone_in_rev-vdW-DF2": {"copies_by_their_bonds": {"Si to 2 Ir and 1 Si": 8, "Si to 2 Ir": 4}, "contacts_of_bonding_length_between_copies": {"Si–Si": 12}}, "known_errors": ["Against 9 binding energies of H, O and small molecules on Ru, Rh and Ir, derived from measurements, the mean absolute error was 0.33 eV (29% of the mean size) in rev-vdW-DF2, 0.49 (43%) in r²SCAN+rVV10, 0.33 (29%) in optB88-vdW and 0.29 (25%) in RPBE. In rev-vdW-DF2, all of them were too strong. RPBE's error is mostly that of NH₃ and two alkanes, which it binds too weakly or not at all. In rev-vdW-DF2, 7 differences between them of over 0.2 eV (0.61 on average) were 25% off, and 100% had the right sign. So rev-vdW-DF2 missed our pass mark (0.2 eV and 25%, with differences under 50% off and 85% right in sign). Trends between faces are barely tested. No measured case had a halogen, a precursor or a large ligand, or was on Mo or a compound.", "That check is of clean faces. Among spectators only two values were checked, water's binding among O on Ru and CO's barrier to burning among O on Rh (with 0.44 of a layer, against the measured 0.5), and the mean absolute error was 0.18 eV (20% of the mean size) in rev-vdW-DF2, 0.33 (37%) in r²SCAN+rVV10, 0.18 (21%) in optB88-vdW and 0.27 (30%) in RPBE. These are too few for a pass.", "A lower arrangement may exist. A fragment that is no step's reactant has seldom had such a start.", "Of 161 random states and tops on covered faces, a search twice as long from another seed found one lower by over 0.1 eV for 29 (18%), by 1.12 eV at most, and only a higher one for 25. It found one for 1 of the 2 that had none.", "In 14 random cases with no spin in the narrower cells, VASP's r²SCAN+rVV10 gave the saddles' heights over their two ends within 0.008 eV of this program's on average (1.0% of their mean size), and 0.04 eV at worst."], "search": "The learned potential PET-MAD relaxed 40 starts, and then 16 changes to the lowest. The starts brought the free molecule down onto the layer, so a lower form may lie behind a barrier. Another learned potential relaxed the lowest again, with more starts. DFT relaxed 5 of the proposed structures.", "reaction": "SiH3CH3(g) → SiH3CH3*", "its_energy_eV": {"covered": {"rev-vdW-DF2": -0.39, "r²SCAN+rVV10": -0.4, "optB88-vdW": -0.45, "RPBE": 0.2, "range": "0.65 eV, 181% of their mean size (0.06 eV without RPBE)", "signs": "differ, but only by RPBE's"}, "clean": {"rev-vdW-DF2": -0.39, "r²SCAN+rVV10": -0.49, "optB88-vdW": -0.41, "RPBE": 0.14}}, "rise_from_the_clean_face_eV": {"rev-vdW-DF2": -0.01, "r²SCAN+rVV10": 0.09, "optB88-vdW": -0.04, "RPBE": 0.06, "range": "0.13 eV, of values near zero (0.13 eV without RPBE)", "signs": "differ"}, "in_rev-vdW-DF2": {"bonded": "no bond to the slab", "bonded_on_the_clean_face": "no bond to the slab", "bonds_to_the_slab_Å": "none, and the nearest contact is 2.63 Å", "own_bonds_Å": {"C1–H2": 1.1, "C1–H3": 1.1, "C1–H4": 1.1, "C1–Si5": 1.88, "Si5–H6": 1.51, "Si5–H7": 1.49, "Si5–H8": 1.49}, "bader_charge_e": -0.03, "bader_charges_e": {"C1": -0.73, "H2": 0.02, "H3": 0.02, "H4": 0.01, "Si5": 2.65, "H6": -0.67, "H7": -0.66, "H8": -0.67}, "work_function_eV": {"the_layer_alone": 4.72, "with_it": 4.62}, "wavenumbers_cm-1": "35 40 54 59 79 145 226 503 509 682 844 850 888 897 919 1240 1405 1407 2064 2149 2156 2938 3011 3020", "structure_Å": "C1 0.00 0.00 4.02; H2 0.12 0.86 3.34; H3 0.09 0.37 5.05; H4 0.83 -0.70 3.84; Si5 -1.66 -0.83 3.75; H6 -1.83 -1.19 2.30; H7 -1.79 -2.08 4.56; H8 -2.78 0.10 4.10"}, "doubts": ["Some of these results are doubtful; see the notes after them."], "notes_on_the_results": {"doubts": ["On PET-MAD 8 of 40 starts of SiH3CH3* on the clean face broke up, so it may split as it lands. Its state is only the lowest that stayed whole."]}, "run_times": ["a search for a fragment's layers with the learned potential PET-MAD (132 atoms): 5,184 s on 16 vCPUs (AMD EPYC).", "anneals by molecular dynamics, and relaxations with a learned potential, and not DFT (108 atoms): 85 s on one shared H100.", "relaxations with a learned potential, and not DFT, 2 runs (108 to 116 atoms): 2 to 11 s each on one shared H100.", "rev-vdW-DF2 relaxation of a slab in our DFT code, 9 runs (108 to 116 atoms): 117 to 593 s each on 16 vCPUs (AMD EPYC, Intel Xeon).", "rev-vdW-DF2 single point on a slab in our DFT code, with a search for lower electronic states, 4 runs (108 to 116 atoms): 108 to 373 s each on 16 vCPUs (AMD EPYC, Intel Xeon).", "a search for a fragment's poses with the learned potential PET-MAD (116 atoms): 495 s on 16 vCPUs (Intel Xeon).", "r²SCAN+rVV10 single point on a slab in our DFT code, with a search for lower electronic states, 2 runs (108 to 116 atoms): 137 to 185 s each on 16 vCPUs (AMD EPYC).", "optB88-vdW single point on a slab in our DFT code, with a search for lower electronic states, 2 runs (108 to 116 atoms): 44 to 63 s each on 16 vCPUs (AMD EPYC, Intel Xeon).", "RPBE single point on a slab in our DFT code, with a search for lower electronic states, 2 runs (108 to 116 atoms): 49 to 56 s each on 16 vCPUs (AMD EPYC, Intel Xeon).", "rev-vdW-DF2 force constants of an adsorbate by finite differences in our DFT code, 2 runs (116 atoms): 548 to 981 s each on 16 vCPUs (AMD EPYC, Intel Xeon)."]}